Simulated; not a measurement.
{"formula": "KNa3Ag2As2", "space_group": "Pm", "property": "relaxed structure and formation energy", "method": {"name": "r²SCAN", "program": "dft", "known_error": "On compounds other than oxides and halides in our tests, it missed measured formation enthalpies by 0.06 eV per atom and volumes by 1.6% on average. Its competing phases and elements may have used any of our builds. Put on one zero, their energies agreed within 0.13 meV per atom in nine of ten, but about one magnetic run in fifty ended in another state."}, "notes": ["A learned potential took the relaxation's first steps, and DFT finished it. No distortion of lower symmetry was looked for, except any that an order of spins or orbitals brings, so the crystal may be unstable against one.", "The hull is built from a list of measured and predicted phases of these elements, in the same method. Most of those were relaxed by a learned potential and then loosely by DFT, which in a few left the potential's cell as it was.", "In our tests the cohesive energies of 22 transition metals missed by 0.4 eV per atom on average, and a compound carries its elements' errors in proportion.", "A label such as Na1 counts that element's sites, in the structure's order.", "The formation energy is relative to bcc K, bcc Na, fcc Ag and black As (not its usual form).", "Our list of phases has no other structure of this formula, so none was compared."], "structure": {"cell": {"a": 5.791, "b": 5.686, "c": 6.108, "beta": 101.01}, "sites": [["K", "1a", 0, 0, 0], ["Na", "1a", 0.3572, 0, 0.6547], ["Na", "1b", 0.0787, 0.5, 0.3675], ["Na", "1b", 0.7156, 0.5, 0.6979], ["Ag", "2c", 0.541, 0.2517, 0.1829], ["As", "1a", 0.8035, 0, 0.4715], ["As", "1b", 0.273, 0.5, 0.8945]], "relaxed_in": "r²SCAN", "before_relaxation": {"source": "a calculated one from the Open Quantum Materials Database", "space_group": "Pm", "cell": {"a": 5.831, "b": 5.741, "c": 6.059, "beta": 101.01}, "sites": [["K", "1a", 0, 0, 0], ["Na", "1a", 0.3584, 0, 0.6511], ["Na", "1b", 0.0664, 0.5, 0.3646], ["Na", "1b", 0.7048, 0.5, 0.7026], ["Ag", "2c", 0.5367, 0.2519, 0.182], ["As", "1a", 0.8033, 0, 0.4716], ["As", "1b", 0.2619, 0.5, 0.8936]]}}, "values": {"formation_energy_eV_per_atom": -0.456, "energy_above_hull_meV_per_atom": 24, "cohesive_energy_eV_per_atom": 2.4, "band_gap_eV": 0.99, "gap_is_direct": false, "least_direct_gap_eV": 1.29, "density_g_per_cm3": 3.98, "volume_Å3_per_atom": 24.68, "magnetic_order": "none", "dimensions_of_bonding": 3, "is_polar": true, "nearest_neighbours_Å": {"Ag–As": 2.54, "Na–As": 3.01, "Na–Na": 3.18, "K–As": 3.21}, "neighbours": {"K": "4 As (1 at 3.21, 1 at 3.29 and 2 at 3.37 Å), 5 Na (1 at 3.22, 2 at 3.60 and 2 at 3.61 Å) and 4 Ag (2 at 3.39 and 2 at 3.43 Å)", "Na1": "4 As (1 at 3.01, 1 at 3.19 and 2 at 3.28 Å), 1 K at 3.22 Å, 4 Na (2 at 3.50 and 2 at 3.56 Å) and 4 Ag (2 at 3.50 and 2 at 3.56 Å)", "Na2": "4 Na (1 at 3.18, 2 at 3.56 and 1 at 3.85 Å), 4 As (1 at 3.20, 1 at 3.29 and 2 at 3.38 Å), 4 Ag (2 at 3.40 and 2 at 3.41 Å) and 2 K at 3.60 Å", "Na3": "4 As (1 at 3.03, 1 at 3.22 and 2 at 3.24 Å), 4 Na (1 at 3.18, 2 at 3.50 and 1 at 3.85 Å), 4 Ag (2 at 3.42 and 2 at 3.60 Å) and 2 K at 3.61 Å", "Ag": "2 As at 2.54 Å (179° apart), 2 Ag at 2.82 and 2.86 Å, 2 K at 3.39 and 3.43 Å and 6 Na at 3.40 to 3.60 Å", "As1 and As2": "2 Ag at 2.54 Å (67 to 69° apart), 6 Na at 3.01 to 3.38 Å and 2 K at 3.21 to 3.37 Å"}, "lowest_mixture_of_other_formulas": [{"formula": "Na2AgAs", "space_group": "Cmcm", "share_of_atoms": 0.75, "formation_energy_eV_per_atom": -0.473, "structure_is_from": "the Materials Project"}, {"formula": "K2AgAs", "space_group": "Cmcm", "share_of_atoms": 0.25, "formation_energy_eV_per_atom": -0.501, "structure_is_from": "the Materials Project"}], "energy_above_that_mixture_meV_per_atom": 24}, "notes_on_the_results": {"notes": ["Through its 4 As, Na1 shares edges with 6 Na, and corners with 8 Na (Na–As–Na 120 to 138°). Through its 4 As, Na2 shares a face with 1 Na, edges with 2 Na, and corners with 13 Na (Na–As–Na 76 to 159°). Through its 4 As, Na3 shares a face with 1 Na, edges with 4 Na, and corners with 9 Na (Na–As–Na 76 to 159°). That count leaves out K and Ag.", "No moments survive from a start with parallel spins.", "The band gap is indirect, from the zone-boundary point k = (0.5, 0, −0.5) to Γ. The least direct gap lies at the zone-boundary point k = (0.5, 0, −0.5). Here k is in the reciprocal axes of the conventional cell.", "At its size, the gap in r²SCAN is typically 20 to 40% too narrow, by our tests, and can be under half the real one."]}, "run_times": {"relaxation_and_ground_state": ["The learned potential PET-MAD, first guess at the structure, which DFT may not use (8 atoms): 20 s on 4 vCPUs (Intel Xeon).", "r²SCAN single point, 2 runs (8 atoms): 19 s (48 k-points, spin-polarised) and 21 s (200 k-points) on 4 vCPUs (Intel Xeon).", "r²SCAN relaxation (8 atoms, 90 k-points, 4 steps): 10 s on 16 vCPUs (Intel Xeon).", "r²SCAN single point with band energies (8 atoms, 120 k-points, bands at 207 k-points): 27 s on 16 vCPUs (Intel Xeon).", "r²SCAN single point with band energies (8 atoms, 120 k-points, bands at 26 k-points): 17 s on 4 vCPUs (Intel Xeon).", "Together these used 15 vCPU-minutes."]}}